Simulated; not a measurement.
{"formula": "Ca2HfSnO6", "space_group": "P2_1/c", "property": "electric field gradients and quadrupole couplings", "method": {"name": "r²SCAN", "program": "dft", "known_error": "In our tests on 74 crystals, 83 quadrupole couplings of various elements lay typically 10% from the measured ones, and within 25% four times in five, though small ones can be far off."}, "notes": ["The gradients are for atoms at rest. Vzz is the tensor's principal value of largest size. A coupling is the size of eQVzz/h, for the isotope's tabulated quadrupole moment Q (Stone, IAEA, INDC(NDS)-0833, 2021). A site's number counts its element's sites in the structure's order.", "Spin–orbit coupling is left out, which can move the gradients at and beside Hf and Sn. In our tests it moved some heavy elements' by next to nothing, and Bi's in Bi₂Se₃ by over half.", "The remaining notes are on the crystal's structure and ground state.", "The gap in r²SCAN is typically 20 to 30% too narrow, by our tests."], "values": {"sites": {"Ca": {"Vzz_1e21_V_per_m2": -2.52, "asymmetry": 0.21, "isotope": "43Ca", "quadrupole_coupling_size_MHz": 2.48, "highest_NQR_line_MHz": 0.53}, "Hf": {"Vzz_1e21_V_per_m2": 4.54, "asymmetry": 0.67, "isotope": "177Hf", "quadrupole_coupling_size_MHz": 370, "highest_NQR_line_MHz": 75.6}, "Sn": {"Vzz_1e21_V_per_m2": 1.74, "asymmetry": 0.8}, "O1": {"Vzz_1e21_V_per_m2": 5.33, "asymmetry": 0.11, "Vzz_axis": "towards a neighbouring Sn", "isotope": "17O", "quadrupole_coupling_size_MHz": 3.3, "highest_NQR_line_MHz": 0.987}, "O2": {"Vzz_1e21_V_per_m2": 5.07, "asymmetry": 0.36, "Vzz_axis": "towards a neighbouring Sn", "isotope": "17O", "quadrupole_coupling_size_MHz": 3.14, "highest_NQR_line_MHz": 0.92}, "O3": {"Vzz_1e21_V_per_m2": 5.01, "asymmetry": 0.38, "Vzz_axis": "towards a neighbouring Sn", "isotope": "17O", "quadrupole_coupling_size_MHz": 3.1, "highest_NQR_line_MHz": 0.906}}}, "structure": {"cell": {"a": 5.535, "b": 5.707, "c": 9.663, "beta": 124.79}, "sites": [["Ca", "4e", 0.2644, 0.051, 0.751], ["Hf", "2a", 0, 0, 0], ["Sn", "2d", 0.5, 0, 0.5], ["O", "4e", 0.1489, 0.0371, 0.2511], ["O", "4e", 0.2548, 0.7017, 0.0545], ["O", "4e", 0.3551, 0.2023, 0.053]], "relaxed_in": "r²SCAN", "starting_structure": "a calculated one from the Alexandria database"}, "ground_state": {"method": "r²SCAN", "program": "dft", "energy_above_hull_meV_per_atom": 0, "magnetic_order": "none"}, "notes_on_the_results": {"notes": ["By Löwdin's projections, O1's p orbital along the axis of Vzz holds 1.59 electrons, and the two across it 1.74 each on average; O2's p orbital along the axis of Vzz holds 1.60 electrons, and the two across it 1.74 each on average; O3's p orbital along the axis of Vzz holds 1.60 electrons, and the two across it 1.74 each on average. These counts move charge from anions to cations, so they compare only between sites with like neighbours, and to about 0.03 electron. In our tests an imbalance of under 0.2 electron followed the gradient poorly."]}, "run_times": {"this_property": ["r²SCAN single point with electric field gradients (20 atoms, 150 k-points): 9 s on 16 vCPUs (AMD EPYC).", "r²SCAN single point (20 atoms, 150 k-points): 15 s on 16 vCPUs (AMD EPYC).", "Together these used 6.4 vCPU-minutes."]}}